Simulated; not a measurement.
{"what": "One Ar atom of 50 eV hits β-Si₃N₄(0001) with 6.0 NH₂ and 6.0 NH per nm², after adding 2.7 HCl per nm², along the normal, as an ion from a plasma would", "aimed_at": "a point 0.1 Å from the highest Si atom", "series": "Other records change one of the energy, the projectile, the angle, the aim and the surface.", "method": "Born–Oppenheimer dynamics on r²SCAN forces from plane-wave PAW DFT in VASP, at a cutoff of 400 eV, with the PAW files Si_GW, N_GW_new, H_GW, Cl_h and Ar_GW, the Γ point, Gaussian smearing of 0.08 eV and no dipole correction. Our script moved the atoms by velocity Verlet, with a varying time step. The slab was relaxed in r²SCAN, to forces of 0.03 eV/Å, and starts at rest, with no thermal or zero-point motion. The Ar arrives as a neutral atom with 50 eV far from the surface, and stands for an ion that has been neutralised on its way in. The atoms at the slab's back are on weak springs, with friction and a mass of at least 16 daltons, so that they take up the shock as a deep solid would. Atoms over 4.9 Å to the side of the first contact have a weaker friction, which takes up what would have spread sideways, unless the projectile has touched them or they're off their sites. Spin-polarised states are tried as atoms come loose. They're also tried every 70 steps while a bond is broken. Up to 32 more trials come every four steps while a recoil of B, C, N, O, S, Se, Mo or W that has been torn from its bonds has no moment, or has come back with a high spin (when a lower one is tried), and up to 20 of them every ten steps while a bond is broken and there's no spin. A torn recoil counts as loose. If a trial's state is lower, and the atom or group that gains the moment is loose, that gets the difference back as motion, having been pulled back by too high a state. Otherwise the difference is lost. Whatever comes clear of the slab is taken out of the cell, and its energy is corrected for the rest of its way by calculating it and the slab apart. The run ends 60 fs after the last atom had 1 eV or was on its way out, or at a limit of time or steps. It goes on for up to 510 fs after the hardest collision while a halogen, or a projectile heavier than He, is driven in and most of the energy is potential, since it may then rebound. If a bond has changed, an atom other than H is over 2 Å from its place, or the slab has gained or lost an atom, it's then relaxed with its back held, which is a sudden quench.", "surface": "The slab was cut from the bulk crystal, with five atomic planes. Its lowest layers are held at the bulk's places, and their cut bonds are capped with H. Its top was annealed with the learned potential PET-MAD-S 1.6, and r²SCAN+rVV10 then chose among several forms. The crystal's own narrow channels run straight through the slab, to its held back. The modified layer is the lowest of 6,418 structures that a search on learned potentials tried, of which r²SCAN+rVV10 in our DFT code relaxed and ranked the best. It needn't be the form that a plasma leaves. The cell is Si₄₅Cl₄N₆₉H₄₉, over 150 Å², and 12.8 Å thick. Here only 60 atoms count as its back, and the rest are free. Before the impact, as judged by distance, 1 of the cell's 4 Cl atoms are already bonded to the host (as 1 SiCl), and these molecules or ions lie loose on it: 3 Cl and 1 NH₄.", "known_errors": "This is one trajectory, and no yield or mean. The first collision changes smoothly with the aim and the energy, but what leaves and what damage stays can change wholly with a shift of a few tenths of an Å, as a real surface's vibrations would bring. The surface is undamaged, where one under a plasma is soon disordered. The electrons stay in their ground state, so an ion's neutralisation energy and any heating of the electrons are left out. Along the part of its path that lies no more than 1 Å outside the slab, Lindhard and Scharff's formula puts the projectile's loss to them at 3.8 eV (8% of its energy), which is only a rough guide for so slow an atom, and ignores the slab's gap, which should lessen it. The usual cells' sizes and frictions were tested with the learned potential NEP89 and a ZBL repulsion, on 780 impacts of Ar at 25 to 75 eV on 13 surfaces, against cells of about 800 to 1,500 atoms, which for the amorphous ones were wider but no deeper. The projectile's fate was the same in 97%, and the energy that it kept differed by a mean 0.4% of the impact's. Where either cell lost an atom off its top, both lost as many in about 70%. The counts of broken bonds differed by 28% of their mean. This sort of impact hasn't been checked against measurements.", "doubts": ["Some of these results are doubtful; see the notes after them."], "depths": "Depths count down from the host's top, which is the highest atom of its own elements in the slab at rest, outside any loose molecule, and are negative above that. Bonds are judged by distance.", "first_atoms_near_the_line_of_flight_in_r²SCAN": [{"atom": "H", "depth_Å": -4.34, "off_the_line_by_Å": 1.66, "bonded_to": "1 N", "its_shortest_bond_Å": 1.02, "Bader_charge_e": 0.53}, {"atom": "N", "depth_Å": -3.32, "off_the_line_by_Å": 1.73, "bonded_to": "4 H", "its_shortest_bond_Å": 1.02, "Bader_charge_e": -1.48}, {"atom": "H", "depth_Å": -2.88, "off_the_line_by_Å": 1.34, "bonded_to": "1 N", "its_shortest_bond_Å": 1.06, "Bader_charge_e": 0.58}, {"atom": "H", "depth_Å": -2.95, "off_the_line_by_Å": 1.75, "bonded_to": "1 N", "its_shortest_bond_Å": 1.06, "Bader_charge_e": 0.57}], "outcome_in_r²SCAN": "The Ar hasn't left by the end, when it's 5.9 Å beneath the host's top, with 0.6 eV of kinetic energy. Knocked out through the back: H. The impact reaches the slab's back, so the slab wasn't relaxed.", "the_trajectory_in_r²SCAN": {"fs": 305, "steps": 400, "the_projectile's_greatest_depth_Å": 5.93, "its_closest_approaches_Å": {"Cl": 2.38, "H": 1.46, "N": 1.6, "Si": 2.03}, "falls_to_a_lower_electronic_state": ["0.48 eV at 42 fs"], "what_came_clear": [{"what": "H", "through": "the back", "clear_after_fs": 87, "from_depths_Å": [-0.6], "degrees_from_the_normal": 24, "cost_of_the_rest_of_its_way_when_taken_out_eV": 0.01}], "greatest_kinetic_energy_of_one_of_the_slab's_atoms_eV": {"Si": {"in_the_trajectory": 1.32, "from_a_head-on_collision_of_two_free_atoms": 48.48}, "N": {"in_the_trajectory": 12.07, "from_a_head-on_collision_of_two_free_atoms": 38.44}, "H": {"in_the_trajectory": 4.18, "from_a_head-on_collision_of_two_free_atoms": 4.8}, "Cl": {"in_the_trajectory": 2.03, "from_a_head-on_collision_of_two_free_atoms": 49.82}}, "where_the_energy_is_at_the_end_eV": {"the_motion_of_all_that_stayed": 9.33, "potential_energy": 21.63, "taken_up_by_friction": 14.94, "lost_in_changes_of_electronic_state": 0.48, "lost_by_the_total's_error": -0.53}, "some_steps": {"columns": ["fs", "the projectile's depth, Å", "its kinetic energy, eV", "its nearest atom, Å", "the slab's kinetic energy, eV", "the potential energy, eV"], "rows": [[0.8, -6.81, 50.01, "H 2.98", 0.0, -0.01], [5.0, -6.16, 49.99, "H 2.47", 0.0, 0.01], [9.2, -5.51, 49.74, "H 2.04", 0.0, 0.26], [13.4, -4.86, 48.69, "H 1.82", 0.08, 1.23], [17.6, -4.22, 46.48, "H 1.94", 0.64, 2.88], [21.9, -3.58, 44.35, "H 1.82", 2.13, 3.51], [26.4, -2.95, 43.72, "H 2.12", 3.33, 2.92], [30.8, -2.32, 42.4, "H 1.82", 3.06, 4.49], [38.5, -1.34, 26.71, "H 1.62", 8.24, 15.02], [47.5, -0.54, 14.18, "N 1.88", 21.65, 13.62], [91.8, 1.79, 7.58, "N 2.37", 8.73, 28.07], [183.9, 3.88, 0.93, "Si 2.40", 10.89, 26.58], [304.5, 5.91, 0.55, "N 2.53", 8.87, 21.58]]}}, "the_hardest_collision": {"about": "The step with the greatest force on the projectile, before anything had left. Its potential energy counts from the slab at rest and the projectile far away, and is a single point in each method on r²SCAN's structures.", "fs": 38.5, "depth_Å": -1.34, "nearest_atom": "H", "distance_Å": 1.62, "r²SCAN_force_eV_per_Å": 28.1, "the_projectile's_kinetic_energy_eV": 26.71, "potential_energy_eV": {"r²SCAN": 15.01, "r²SCAN+rVV10": 14.83, "PBEsol": 14.04, "RPBE": 15.36}, "the_methods'_spread": "1.32 eV, which is 3% of the impact's energy"}, "starting_structure": {"about": "36 atoms at and beneath the first contact, relaxed in r²SCAN. All places are in Cartesian Å, with x and y from the aim, and z from the host's top. The line of flight crosses x = y = 0 at z = -1.43.", "cell": [[-6.579, 11.395, 0.0], [-6.579, -11.395, 0.0], [0.0, 0.0, 26.8]], "r²SCAN_gap_on_these_k-points_eV": 4.69, "atoms": ["H -1.63 -0.35 4.34", "N -1.70 -0.34 3.32", "H -2.63 -0.71 3.00", "H -1.63 0.65 2.95", "H -0.95 -0.95 2.88", "Cl -1.74 2.43 1.99", "Cl 0.24 -2.20 1.86", "H -3.21 1.75 0.72", "H -2.91 -2.44 0.70", "H 0.91 0.11 0.63", "H -0.22 1.30 0.55", "H -1.27 -2.62 0.50", "H -4.10 0.38 0.48", "H 2.17 -2.15 0.40", "H 4.33 0.20 0.14", "N -2.19 -2.76 0.00", "N -3.81 1.26 0.00", "N 0.46 0.76 -0.01", "N 2.81 -2.82 -0.01", "H -2.31 -3.77 -0.21", "H 0.55 -2.15 -0.67", "H -1.35 2.73 -0.70", "H 1.86 1.90 -0.71", "N -1.83 -0.27 -1.32", "Si -0.10 -0.03 -1.43", "Si -2.83 1.10 -1.52", "Si -2.50 -1.82 -1.52", "N 0.56 -1.60 -1.53", "N -1.86 2.48 -1.54", "N 2.41 2.13 -1.55", "N 0.37 3.54 -2.85", "N 0.36 0.75 -2.91", "Si 1.40 2.14 -2.92", "Si 1.07 -2.48 -2.91", "N -2.05 -2.69 -2.93", "Si -0.10 -0.06 -4.37"]}, "notes_on_the_results": {"doubts": ["The run reached its limit of steps at 305 fs, while an atom was still fast or loose or might rebound, so more might yet have happened."]}, "run_times": ["r²SCAN relaxation in VASP (167 atoms): 1,066 s on 32 vCPUs (Intel Xeon).", "single points of a free atom or molecule in VASP, in several spin states (r²SCAN), 2 runs (1 atoms): 30 to 32 s each on 16 vCPUs (AMD EPYC).", "a leg of a r²SCAN trajectory in VASP, 11 runs (168 atoms): 772 to 9,050 s each on 32 vCPUs (AMD EPYC, Intel Xeon).", "single points in VASP (r²SCAN, r²SCAN+rVV10, PBEsol, RPBE), 2 runs (167 to 168 atoms): 393 to 418 s each on 32 vCPUs (AMD EPYC).", "single points of a free atom or molecule in VASP, in several spin states (r²SCAN, r²SCAN+rVV10, PBEsol, RPBE) (1 atoms): 54 s on 16 vCPUs (AMD EPYC).", "r²SCAN single point in VASP, with Bader's charges by critic2 (167 atoms): 221 s on 32 vCPUs (AMD EPYC)."]}